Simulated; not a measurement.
{"formula": "CaCuP2O7", "space_group": "P-1", "property": "effective masses", "method": {"name": "r²SCAN without spin–orbit coupling or phonons, as the bare bands' conductivity masses, averaged over each edge's carriers at 300 K", "program": "The DFT code and BoltzTraP2 26.3.1"}, "notes": ["A carrier's mass is the harmonic mean over directions.", "The distance to the next band is the least at one k-point, among the states within 0.1 eV of the edge.", "The moments are held in their order, which a real crystal may have lost at 300 K. Another order, even of nearly the same energy, can halve or double a heavy mass.", "Values are capped at 50 mₑ. A heavier mass is only rough, and the interpolation's noise can make it far too light.", "The remaining notes are on the crystal's structure and ground state.", "r²SCAN can choose the wrong magnetic order, or give one to a crystal that really has none."], "caution": "Some of these results are doubtful; see the notes after them.", "structure": {"cell": {"a": 6.153, "b": 6.378, "c": 7.056, "alpha": 82.04, "beta": 89.17, "gamma": 68.27}, "sites": [["Ca", "2i", 0.2166, 0.2669, 0.3745], ["Cu", "2i", 0.23, 0.8872, 0.8362], ["P", "2i", 0.2569, 0.7781, 0.3723], ["P", "2i", 0.3386, 0.3486, 0.8809], ["O", "2i", 0.0983, -0.0096, 0.2398], ["O", "2i", 0.1384, 0.623, 0.4605], ["O", "2i", 0.1657, 0.5934, 0.8718], ["O", "2i", 0.2475, 0.1963, 0.787], ["O", "2i", 0.3778, 0.8597, 0.5157], ["O", "2i", 0.4468, 0.626, 0.2414], ["O", "2i", 0.441, 0.2459, 0.0848]], "relaxed_in": "r²SCAN", "starting_structure": "a calculated one from the Materials Project"}, "values": {"electron_mass_mₑ": "over 50", "electron_masses_by_direction_mₑ": {"at 20° from the normal to the ac plane": 47, "at 16° from [011]": "over 50", "at 17° from a": "over 50"}, "electron_density_of_states_mass_mₑ": 28, "effective_density_of_conduction_states_at_300_K_per_cm3": 3.6e+21, "distance_to_the_next_conduction_band_of_its_spin_eV": 0.0, "hole_mass_mₑ": 27, "hole_masses_by_direction_mₑ": {"at 16° from [110]": 20, "at 19° from c": 26, "at 19° from [1−10]": 43}, "hole_density_of_states_mass_mₑ": 15, "effective_density_of_valence_states_at_300_K_per_cm3": 1.5e+21, "distance_to_the_next_valence_band_of_its_spin_eV": 0.0}, "ground_state": {"method": "r²SCAN", "program": "dft", "energy_above_hull_meV_per_atom": 12, "magnetic_order": "antiferromagnetic"}, "notes_on_the_results": {"notes": ["Electrons: 47.3 mₑ at 20° from the normal to the ac plane, 170 at 16° from [011] and 320 at 17° from a, with a harmonic mean of 99. Their density-of-states mass, with all bands and valleys, is 27.5 mₑ. At the edge's own wavevector, the next band of its spin lies 0.03 eV higher. Among the states within 0.1 eV of the edge, that vertical distance falls to zero.", "The gap of these bands, 1.87 eV, is well under HSE06's, 4.25, but HSE06 can overstate the gaps of such compounds, so either may be the nearer.", "The magnetic cell is twice as large as the crystal's primitive cell. That folds the bands, so the next band can be the same one, brought from another wavevector.", "The remaining notes are on the crystal's structure and ground state.", "The crystal lies 12 meV per atom above another structure of this formula, a measured one (COD 1001428) in space group P2_1/c.", "Without a U, the gap in r²SCAN of a compound with moments on an open d shell can be several times too narrow."], "on_the_method": {"known_error": "We have no test on magnets or on bands as narrow as its electrons' and holes', whose masses depend strongly on the functional, and whose real carriers often hop as small polarons."}}, "run_times": {"this_property": ["r²SCAN single point with band energies, 7 runs (44 atoms, 90 k-points, spin-polarised): from 70 s (bands at 55 k-points) to 4.7 min (bands at 160 k-points) on 16 vCPUs (AMD EPYC), summing to 17 min.", "BoltzTraP2, band interpolation and Boltzmann transport (44 atoms, 18 bands, 211 irreducible k-points): 6 s on 4 vCPUs (AMD EPYC).", "Together these used 4.6 vCPU-hours."]}}